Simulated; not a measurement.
{"formula": "CrRh2O6", "space_group": "P-31m", "property": "plasma frequency and Fermi velocity", "method": {"name": "r²SCAN", "program": "The DFT code and BoltzTraP2 26.3.1", "known_error": "In our tests on 28 metals, its plasma frequencies missed the measured ones by 13% in the median and were mostly too high, most of all in the magnets Fe and FeSn, at 1.7 and 2.6 times the measured."}, "notes": ["BoltzTraP2 interpolated the bands from 287 irreducible k-points. The sums over the Fermi surface are at 300 K, without spin–orbit coupling. The plasma frequency is Drude's, unscreened. All electrons are taken to have one mean free path λ, which isn't calculated. Correlations that make electrons heavier are left out.", "These are the figures of the magnetic order that is given, and can change much with that order.", "The remaining notes are on the crystal's structure and ground state.", "Without a U, r²SCAN can turn an insulating oxide or halide with moments into a metal.", "r²SCAN can give a metal moments that are too large, or that the real one lacks, and can choose the wrong order."], "caution": "The crystal's structure or ground state is in some doubt; see the notes after the results.", "values": {"plasma_frequency_eV": 1.53, "rms_fermi_velocity_1e5_m_per_s": 1.62, "resistivity_times_mean_free_path_1e-16_ohm_m2": 37.2, "lowest_plasma_frequency_eV": 1.5, "highest_plasma_frequency_eV": 1.6, "resistivity_times_mean_free_path_along_best_axis_1e-16_ohm_m2": 35.5, "resistivity_times_mean_free_path_along_worst_axis_1e-16_ohm_m2": 38.1, "spin_polarisation_of_current_percent": 100}, "structure": {"cell": {"a": 4.951, "c": 4.192}, "sites": [["Cr", "1a", 0, 0, 0], ["Rh", "2d", "1/3", "2/3", 0.5], ["O", "6k", 0.3314, 0, 0.2442]], "relaxed_in": "r²SCAN", "starting_structure": "a calculated one from the Alexandria database"}, "ground_state": {"method": "r²SCAN", "program": "dft", "energy_above_hull_meV_per_atom": 125, "magnetic_order": "ferrimagnetic"}, "notes_on_the_results": {"notes": ["The plasma frequency is 1.50 eV in the ab plane and 1.60 along c, with a root mean square of 1.53.", "The resistivity times λ is 38.1 × 10⁻¹⁶ Ω m² in the ab plane and 35.5 along c, with a harmonic mean of 37.2.", "The mean plasma frequency is 1.53 eV for the spin of the positive moments and 0.00 eV for the spin of the negative moments, which add in squares. In these sums the two spins have 0.34 and 0.00 states per eV and atom. With one relaxation time, the current's spin polarisation is 100%, in favour of the spin of the positive moments.", "The remaining notes are on the crystal's structure and ground state.", "The crystal lies 125 meV per atom above another structure of this formula, one built by analogy with a form of Rh₂MoO₆, in space group P4_2/mnm.", "The ground state leaves out spin–orbit coupling, which is strong on Rh, and can change or remove the moments, and with them the order and any gap."]}, "run_times": {"this_property": ["r²SCAN single point with band energies, 3 runs (9 atoms, 1,200 k-points, spin-polarised): from 12 s (bands at 124 k-points) to 23 s (bands at 320 k-points) on 16 vCPUs (Intel Xeon), summing to 48 s.", "BoltzTraP2, band interpolation and Boltzmann transport, 2 runs (9 atoms, 8 bands): 5 s (124 irreducible k-points) and 6 s (287 irreducible k-points) on 4 vCPUs (Intel Xeon).", "Together these used 14 vCPU-minutes."]}}